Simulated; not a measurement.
{"formula": "CsB3H8", "space_group": "Cmcm", "property": "Seebeck coefficient against doping and temperature", "of": {"carriers": "electrons"}, "method": {"name": "Boltzmann equation at a constant relaxation time, on HSE06's bands with spin–orbit coupling", "program": "The DFT code and BoltzTraP2 26.3.1", "known_error": "In our only tests with gaps over 1 eV in r²SCAN, on three oxides and TiCoSb, whose gaps reach 2.2 eV, it fell short of all 14 measured coefficients, typically by a third. Our tests had bands that were fitted to HSE06's levels at fewer k-points. Our checks add no k-points between the lines that a note describes, so a value can occasionally be off by several times what they show, above all where many bands cross near an edge, as in a supercell."}, "notes": ["Each mass is that of one parabolic band with as many electrons and the same conductivity or Seebeck coefficient.", "The values without an axis are for grains of all orientations side by side.", "While one sign of carrier conducts, the coefficient depends on how the relaxation time changes with energy, and not on its length. The second set of values has scattering in proportion to the density of states, which in doped crystals missed measurements by more, nearly always falling short, and sometimes had the wrong sign.", "Doping only moves the Fermi level in the static crystal's bands, which is crude at 10²¹ per cm³. Phonon drag and polarons are left out, and whether the crystal can be so doped or so heated isn't calculated.", "The remaining notes are on the crystal's structure and ground state.", "The crystal's relaxation began in space group Ama2 with 24 atoms in the primitive cell, and ended within 0.03 Å of the higher symmetry of space group Cmcm.", "The gap in r²SCAN is typically 20 to 30% too narrow, by our tests."], "caution": "Some of these results are doubtful; see the notes after them.", "values": {"net_doping_per_cm3": [1e+18, 1e+19, 1e+20, 1e+21], "seebeck_coefficient_microvolt_per_K": {"300 K": [-544, -349, -183, -115], "600 K": [-715, -518, -329, -172], "900 K": [-784, -586, -389, -204]}, "seebeck_coefficient_with_scattering_by_density_of_states_microvolt_per_K": {"300 K": [-465, -269, -91, 1], "600 K": [-586, -388, -198, -68], "900 K": [-675, -477, -284, -129]}, "seebeck_coefficient_by_axis_microvolt_per_K": {"a": {"300 K": [-550, -355, -187, -87], "600 K": [-694, -496, -305, -139], "900 K": [-755, -557, -361, -175]}, "b": {"300 K": [-540, -345, -174, -99], "600 K": [-696, -498, -309, -155], "900 K": [-764, -566, -370, -187]}, "c": {"300 K": [-552, -358, -206, -168], "600 K": [-775, -578, -388, -216], "900 K": [-829, -630, -433, -238]}}, "conductivity_over_relaxation_time_1e18_per_ohm_m_s": {"300 K": [0.023, 0.23, 2.1, 15], "600 K": [0.017, 0.16, 1.6, 14], "900 K": [0.013, 0.13, 1.3, 12]}, "conductivity_over_relaxation_time_by_axis_1e18_per_ohm_m_s": {"a": {"300 K": [0.014, 0.14, 1.3, 9.3], "600 K": [0.0094, 0.093, 0.9, 6.9], "900 K": [0.0067, 0.066, 0.65, 5.5]}, "b": {"300 K": [0.043, 0.42, 3.9, 25], "600 K": [0.028, 0.28, 2.6, 20], "900 K": [0.02, 0.2, 2.0, 17]}, "c": {"300 K": [0.013, 0.12, 1.1, 12], "600 K": [0.013, 0.13, 1.3, 13], "900 K": [0.013, 0.13, 1.3, 13]}}, "fermi_level_above_the_conduction_band_bottom_eV": {"300 K": [-0.1, -0.03, 0.04, 0.15], "600 K": [-0.27, -0.15, -0.03, 0.11], "900 K": [-0.49, -0.31, -0.13, 0.07]}, "conductivity_mass_in_electron_masses": {"300 K": [1.2, 1.2, 1.3, 1.8], "600 K": [1.7, 1.7, 1.8, 2.1], "900 K": [2.1, 2.1, 2.1, 2.4]}, "seebeck_mass_in_electron_masses": {"300 K": [1.5, 1.5, 1.8, 4.3], "600 K": [2.8, 2.8, 3.0, 3.8], "900 K": [3.2, 3.2, 3.2, 3.3]}, "highest_power_factor_over_relaxation_time_1e10_W_per_m_K2_s": {"300 K": 21, "600 K": 40, "900 K": 50}, "doping_at_that_power_factor_per_cm3": {"300 K": 1e+21, "600 K": 1e+21, "900 K": 1e+21}, "seebeck_coefficient_at_that_power_factor_microvolt_per_K": {"300 K": -115, "600 K": -172, "900 K": -204}, "gap_of_these_bands_eV": 7.14}, "structure": {"cell": {"a": 7.37, "b": 8.6, "c": 8.83}, "sites": [["Cs", "4c", 0, 0.1777, 0.25], ["B", "4c", 0, 0.6008, 0.25], ["B", "8f", 0, 0.2217, 0.6479], ["H", "8f", 0, 0.3552, 0.5888], ["H", "8g", 0.1366, 0.5244, 0.25], ["H", "16h", 0.1385, 0.1639, 0.6013]], "relaxed_in": "r²SCAN", "starting_structure": "a measured one from the Crystallography Open Database"}, "ground_state": {"method": "r²SCAN", "program": "dft", "energy_above_hull_meV_per_atom": 41, "magnetic_order": "none"}, "notes_on_the_results": {"notes": ["HSE06's levels were calculated at every k-point. A rough fit to them, from r²SCAN's bands, served only to choose the first of those k-points.", "The bands have a gap of 7.14 eV, against a gap of 6.38 eV in r²SCAN with spin–orbit coupling.", "Within 0.3 eV of their bottom, the conduction bands have minima at the zone-boundary point k = (0, 1, 0) (one valley), at a point near k = (0.5, 0.5, 0.35) (4 valleys, 0.13 eV higher), at the zone-boundary point k = (0, 1, 0.5) (one valley, 0.14 eV higher) and at the zone-boundary point k = (0.5, 0.5, 0.5) (2 valleys, 0.15 eV higher). Here k is in the reciprocal axes of the conventional cell. Valleys with a barrier of under 15 meV between them count as one. Where two bands cross, the interpolation can make the crossing look like a valley.", "The sums count the calculated bands' states within 1.2 eV of the band edges, with BoltzTraP2's limit on the Fermi function's argument (fd._FD_XMAX) set to 60. For the second set, our script finds the mean squared velocity at each energy in bins of 0.005 meV, on up to eight randomly shifted k-meshes.", "BoltzTraP2 interpolated the bands from 765 k-points that symmetry leaves distinct, and misses further points near the edges by about 1 meV. The crystal's lattice planes lie up to 8.8 Å apart, so each k-point near a band edge was put on a line of 12 across the zone, at right angles to those planes. As a check, the sums were repeated with lines of half as many, and with a Fourier series that is smoother from one line to the next, each time with other random shifts. That changes the given tables of Seebeck coefficients and conductivities by 2% or less, with a coefficient's size taken as at least 86 μV/K and at most 500.", "The highest power factor is sought among the dopings of 10¹⁷ to 10²¹ per cm³ that give the coefficient the carriers' own sign, and leave the Fermi level within 0.5 eV of the gap. At 300, 600 and 900 K it is still rising at one of those limits."]}, "run_times": {"this_property": ["r²SCAN+SOC single point with band energies, 6 runs (24 atoms, 32 k-points): from 7 s (bands at 12 k-points) to 40 s (bands at 171 k-points) on 16 vCPUs (AMD EPYC), summing to 1.8 min.", "Gaussian-process model of a hybrid's correction to the bands, 4 runs: 2 s each on 4 vCPUs (Intel Xeon), summing to 8 s.", "HSE06+SOC single point with band energies, 3 runs (24 atoms, 32 k-points, light settings): from 69 s (bands at 18 k-points) to 80 s (bands at 22 k-points) on 16 vCPUs (AMD EPYC), summing to 3.8 min.", "HSE06+SOC single point with band energies, 7 runs (24 atoms, 32 k-points, light settings): from 3.3 min (bands at 8 k-points) to 61 min (bands at 159 k-points) on 16 vCPUs (Intel Xeon), summing to 3.9 h.", "BoltzTraP2, band interpolation and Boltzmann transport, 3 runs (24 atoms, 12 bands): from 32 s (540 irreducible k-points) to 35 s (765 irreducible k-points) on 4 vCPUs (AMD EPYC), summing to 1.7 min.", "BoltzTraP2, band interpolation and search for valleys (24 atoms, 12 bands, 249 irreducible k-points): 4 s on 4 vCPUs (AMD EPYC).", "Together these used 64 vCPU-hours."]}}